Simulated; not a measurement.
{"formula": "Zn3Se2S", "space_group": "Cc", "property": "relaxed structure and formation energy", "method": {"name": "r²SCAN", "program": "dft", "known_error": "On compounds other than oxides and halides in our tests, it missed measured formation enthalpies by 0.06 eV per atom and volumes by 1.6% on average. Its competing phases and elements may have used any of our builds. Put on one zero, their energies agreed within 0.13 meV per atom in nine of ten, but about one magnetic run in fifty ended in another state."}, "notes": ["A learned potential took the relaxation's first steps, and DFT finished it. No distortion of lower symmetry was looked for, except any that an order of spins or orbitals brings, so the crystal may be unstable against one.", "The hull is built from a list of measured and predicted phases of these elements, in the same method. Most of those were relaxed by a learned potential and then loosely by DFT, which in a few left the potential's cell as it was.", "A label such as Zn1 counts that element's sites, in the structure's order.", "The formation energy is relative to hcp Zn, trigonal Se and orthorhombic S₈.", "Our list of phases has no other structure of this formula, so none was compared.", "The gap in r²SCAN is typically 20 to 30% too narrow, by our tests."], "values": {"formation_energy_eV_per_atom": -0.889, "energy_above_hull_meV_per_atom": 5, "cohesive_energy_eV_per_atom": 2.96, "band_gap_eV": 2.1, "gap_is_direct": true, "least_direct_gap_eV": 2.1, "density_g_per_cm3": 4.94, "volume_Å3_per_atom": 21.63, "magnetic_order": "none", "dimensions_of_bonding": 3, "is_polar": true, "nearest_neighbours_Å": {"Zn–S": 2.34, "Zn–Se": 2.44}, "neighbours": {"Zn1": "2 S at 2.34 and 2.35 Å and 2 Se at 2.45 and 2.46 Å [ZnS₂Se₂ tetrahedron, angles 106 to 113°]", "Zn2": "1 S at 2.34 Å and 3 Se (2 at 2.44 and 1 at 2.45 Å) [ZnSSe₃ tetrahedron]", "Zn3": "1 S at 2.34 Å and 3 Se (1 at 2.44 and 2 at 2.45 Å) [ZnSSe₃ tetrahedron]", "Se1": "4 Zn (1 at 2.44, 2 at 2.45 and 1 at 2.46 Å)", "Se2": "4 Zn (2 at 2.44 and 2 at 2.45 Å)", "S": "4 Zn (3 at 2.34 and 1 at 2.35 Å)"}, "shortest_distances_of_other_pairs_Å": {"Zn–Zn": 3.79}, "lowest_mixture_of_other_formulas": [{"formula": "ZnSe", "space_group": "F-43m", "share_of_atoms": 0.667, "formation_energy_eV_per_atom": -0.851, "structure_is_from": "the Materials Project"}, {"formula": "ZnS", "space_group": "F-43m", "share_of_atoms": 0.333, "formation_energy_eV_per_atom": -0.982, "structure_is_from": "the Materials Project"}], "energy_above_that_mixture_meV_per_atom": 5}, "structure": {"cell": {"a": 6.825, "b": 11.823, "c": 6.822, "beta": 109.44}, "sites": [["Zn", "4a", 0, 0.0775, 0], ["Zn", "4a", 0.0034, 0.2432, 0.513], ["Zn", "4a", 0.0186, 0.4165, 0.0135], ["Se", "4a", 0.3817, 0.084, 0.1335], ["Se", "4a", 0.3826, 0.2521, 0.6334], ["S", "4a", 0.3823, 0.4187, 0.1342]], "relaxed_in": "r²SCAN", "before_relaxation": {"source": "a calculated one from the Alexandria database", "space_group": "Cc", "cell": {"a": 6.905, "b": 11.966, "c": 6.902, "beta": 109.45}, "sites": [["Zn", "4a", 0, 0.0773, 0], ["Zn", "4a", 0.0038, 0.2431, 0.5131], ["Zn", "4a", 0.0189, 0.4165, 0.0133], ["Se", "4a", 0.3819, 0.084, 0.1333], ["Se", "4a", 0.383, 0.2521, 0.6334], ["S", "4a", 0.3826, 0.4186, 0.1342]]}}, "notes_on_the_results": {"notes": ["Through its 2 Se and 2 S, Zn1 shares corners with 12 Zn (Zn–S/Se–Zn 108 to 112°). Through their 3 Se and 1 S, Zn2 and Zn3 each share corners with 12 Zn (Zn–S/Se–Zn 107 to 112°).", "The relaxed crystal is itself among the listed phases, one from Alexandria.", "No moments survive from a start with parallel spins.", "The band gap is direct, at Γ."]}, "run_times": {"relaxation_and_ground_state": ["The learned potential PET-MAD, first guess at the structure, which DFT may not use (12 atoms): 12 s on 4 vCPUs (AMD EPYC).", "r²SCAN single point, 2 runs (12 atoms): 27 s (36 k-points, spin-polarised) and 53 s (180 k-points) on 4 vCPUs.", "r²SCAN relaxation (12 atoms, 36 k-points, 4 steps): 22 s on 4 vCPUs (AMD EPYC).", "r²SCAN single point with band energies (12 atoms, 36 k-points, bands at 68 k-points): 13 s on 16 vCPUs (AMD EPYC).", "r²SCAN single point with band energies (12 atoms, 36 k-points, bands at 5 k-points): 13 s on 4 vCPUs (AMD EPYC).", "Together these used 12 vCPU-minutes."]}}